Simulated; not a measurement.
{"formula": "RbSi", "space_group": "P-43n", "property": "band gap under pressure", "method": {"name": "r²SCAN, from cells of slightly less and more volume with the shape and atoms relaxed, at 0 K", "program": "dft", "known_error": "In our tests of r²SCAN on nine mostly stiff crystals without moments, the gap's dE/d ln V was on average 1.0 eV from the measured one and its dE/dP 7 meV per GPa, though a soft crystal's error per GPa can be many times that."}, "notes": ["The remaining notes are on the crystal's structure and ground state.", "The gap in r²SCAN is typically 20 to 30% too narrow, by our tests."], "structure": {"cell": {"a": 13.097}, "sites": [["Rb", "8e", 0.1668, 0.1668, 0.1668], ["Rb", "24i", 0.0648, 0.1407, 0.6637], ["Si", "8e", 0.4348, 0.4348, 0.4348], ["Si", "24i", 0.0602, 0.4295, 0.6856]], "relaxed_in": "r²SCAN", "starting_structure": "a measured one from the Crystallography Open Database"}, "values": {"gap_slope_with_pressure_meV_per_GPa": 140, "gap_slope_with_log_volume_eV": -2.18, "least_direct_gap_slope_with_log_volume_eV": -2.18, "hydrostatic_bulk_modulus_GPa": 15.6}, "ground_state": {"method": "r²SCAN", "program": "dft", "energy_above_hull_meV_per_atom": 0, "band_gap_eV": 1.7, "magnetic_order": "none"}, "notes_on_the_results": {"notes": ["With 2% less and more volume (steps of 0.02 in ln V), and the shape and atoms relaxed, the pressure changes by +0.33 and −0.29 GPa, which is a bulk modulus of 15.6 GPa.", "The r²SCAN gap changes by +45 meV when squeezed and by −43 meV when stretched, so dE/d ln V is −2.18 eV and dE/dP is 140.0 meV per GPa.", "The gap stays direct, so the least direct gap has nearly the same slope."]}, "run_times": {"this_property": ["r²SCAN relaxation in a fixed cell, 3 runs (64 atoms, 3×3×3 k-mesh): from 29 s (1 step) to 51 s (4 steps) on 16 vCPUs (AMD EPYC), summing to 2.2 min.", "r²SCAN single point with band energies, 4 runs (64 atoms, 4 k-points, bands at 22 k-points): 67 to 86 s each on 16 vCPUs (AMD EPYC), summing to 5.3 min.", "Together these used 2.0 vCPU-hours."]}}